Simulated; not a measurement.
{"formula": "Sr2MgGe2O7", "space_group": "P-42_1m", "property": "band gap's change with temperature", "method": {"name": "the non-adiabatic theory of Allen, Heine and Cardona, with r²SCAN's electrons and harmonic phonons from displaced atoms in a supercell", "program": "VASP 6.6.1, with our DFT code for the Born charges and the electronic permittivity; UPET 0.3.1 for the learned potentials; phonopy 4.13.0 to test the phonons; and our own scripts for the force constants, the longest polar waves and Fröhlich's estimate", "known_error": "In our tests on tetrahedral group IV, III–V and II–VI semiconductors, 12 slopes near 300 K were typically 12% off measurement, mostly too gentle, and 15 zero-point shifts 40% off (most against the values in Miglio et al., arXiv:2011.12765), mostly too large in size, but other crystals may err far more: in LiH the method missed nearly all of the gap's measured fall from 0 to 300 K."}, "notes": ["Each shift, and each change of the cell, is from the static crystal, whose atoms are at rest. A band edge's shift is positive upward in energy. The edges' wave vectors are the ground state's, and a real or warm crystal may order its valleys otherwise. Excitons, spin–orbit coupling and the phonons' anharmonicity are left out.", "The phonons were calculated in one supercell, of 48 atoms and with one wave vector for its electrons, and interpolated to a mesh of 10×10×16, with a correction for longer polar waves.", "A broadening of the levels by 20 meV leaves the polar phonons' part of the slope unsure by about 20%, and usually too steep.", "The interpolation has the atoms' dipoles but not their quadrupoles, which overstates the piezoelectric coupling to sound, and can steepen the gap's fall by a few hundredths of a meV/K.", "Fröhlich's binding, αħω, is what the field of the polar phonons alone would give a carrier at its band edge, and is only for comparison. Its mass is the square of the mean of √m over directions and over the edge's bands, a polar phonon's energy from the edge.", "A band edge's k is in the reciprocal vectors of the cell that is given.", "The remaining notes are on the crystal's structure and ground state.", "The gap in r²SCAN is typically 20 to 30% too narrow, by our tests."], "caution": "Some of these results are doubtful; see the notes after them.", "structure": {"cell": {"a": 8.175, "c": 5.318}, "sites": [["Sr", "4e", 0.1652, 0.6652, 0.4917], ["Mg", "2a", 0, 0, 0], ["Ge", "4e", 0.3572, 0.8572, 0.0505], ["O", "2c", 0, 0.5, 0.817], ["O", "4e", 0.3615, 0.8615, 0.7261], ["O", "8f", 0.0816, 0.1783, 0.7949]], "relaxed_in": "r²SCAN", "starting_structure": "a calculated one from the Materials Project"}, "values": {"slope_at_300_K_meV_per_K": null, "zero_point_shift_meV": null, "shift_at_300_K_meV": null, "change_from_0_to_300_K_meV": null, "band_gap_at_300_K_in_r²SCAN_eV": null, "by_vibrations_at_a_fixed_lattice": {"slope_at_300_K_meV_per_K": -1.28, "zero_point_shift_meV": -712, "shift_at_300_K_meV": -957}, "valence_edge_at_a_fixed_lattice": {"at": "a point near k = (0.22, 0.22, 0.5)", "slope_at_300_K_meV_per_K": 0.82, "zero_point_shift_meV": 517, "shift_at_300_K_meV": 681}, "conduction_edge_at_a_fixed_lattice": {"at": "Γ", "slope_at_300_K_meV_per_K": -0.46, "zero_point_shift_meV": -196, "shift_at_300_K_meV": -276}, "frohlich_coupling": {"hole": null, "electron": 2.6}, "frohlich_binding_meV": {"hole": null, "electron": 128}, "frohlich_mass_m_e": {"hole": null, "electron": 0.43}, "mean_electronic_permittivity": 2.9, "mean_static_permittivity": 8.8, "mean_polar_phonon_meV": 49, "mean_phonon_meV": 44, "rms_displacement_along_one_axis_pm": {"O": {"0 K": 6.3, "300 K": 12.0}, "Mg": {"0 K": 5.1, "300 K": 9.1}, "Ge": {"0 K": 3.8, "300 K": 8.2}, "Sr": {"0 K": 4.4, "300 K": 10.8}}}, "measured": ["Measured: static permittivity 8.56 (polycrystal, microwave dielectric measurement)."], "ground_state": {"method": "r²SCAN", "program": "our DFT code", "energy_above_hull_meV_per_atom": 0, "band_gap_eV": 4.38, "magnetic_order": "none"}, "notes_on_the_results": {"notes": ["Relaxed again for the vibrations, in the same cell, the atoms move by up to 0.01 Å.", "The thermal expansion is left out, since in the learned potential PET-OMAD, which relaxes the structure in place of DFT, some modes change so steeply with strain that the approximation fails by 300 K, as it does near a soft mode or in a very anharmonic crystal.", "Taken at face value it gives a mean linear coefficient of 14.0 × 10⁻⁶/K.", "Without the expansion there are no totals, and the values at a fixed lattice aren't those of a real crystal.", "Halving that mesh moves the shifts at 0 and 300 K by 19 and 8 meV, and the slope by 0.06 meV/K.", "The valence band is flat, or curves towards the gap, in some direction, so its Fröhlich coupling isn't given, and nothing here shows whether a hole would trap itself, which this theory leaves out.", "In VASP's runs for the vibrations, the gap between the wave vectors of the ground state's edges is 4.34 eV before any shift."]}, "run_times": {"this_property": ["Our DFT code, r²SCAN single point (24 atoms, 24 k-points): 16 s on 4 vCPUs (AMD EPYC).", "Our DFT code, r²SCAN DFPT permittivity and Born charges with their ground state (24 atoms, 24 k-points, further k-points of its own for the field's response): 29 s on 16 vCPUs (AMD EPYC).", "The learned potential PET-OMAD, relaxation, and quasi-harmonic phonons in supercells (24-atom unit cell): 5.2 min on 4 vCPUs (AMD EPYC).", "Our DFT code, r²SCAN single point with band energies, 3 runs (24 atoms, 24 k-points): from 13 s (bands at 1 k-point) to 22 s (bands at 10 k-points) on 4 vCPUs (AMD EPYC), summing to 55 s."]}}